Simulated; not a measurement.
{"formula": "CaHfO3", "space_group": "Imma", "property": "refractive index and optical absorption", "method": {"name": "r²SCAN by independent particles, moved to HSE06's gap, without excitons, local fields, phonons or spin–orbit coupling", "program": "dft", "known_error": "In our tests on 54 crystals with direct gaps over 1.2 eV, it missed the refractive index measured below the gap by 3% on average, while Abbe numbers were about a quarter too high, and absorption near the edge was often only half the measured."}, "notes": ["The remaining notes are on the crystal's structure and ground state.", "The gap in r²SCAN is typically 20 to 30% too narrow, by our tests."], "caution": "The crystal's structure or ground state is in some doubt; see the notes after the results.", "values": {"refractive_index_at_long_wavelengths": 1.95, "electronic_permittivity": 3.82, "refractive_index_at_589_nm": 1.99, "refractive_index_at_589_nm_by_polarisation": {"along a": 1.98, "along b": 1.99, "along c": 2.0}, "birefringence_at_long_wavelengths": 0.019, "birefringence_at_589_nm": 0.019, "abbe_number": 44, "onset_of_direct_absorption_at_1_per_μm_eV": 6.13, "onset_above_band_gap_eV": 0.47, "onset_of_direct_absorption_at_10_per_μm_eV": 6.53, "direct_absorption_at_589_nm_per_μm": 0, "efficiency_of_an_ideal_solar_cell_0.5_μm_thick_by_direct_absorption_percent": 0.0}, "structure": {"cell": {"a": 5.72, "b": 7.972, "c": 5.645}, "sites": [["Ca", "4e", 0, 0.25, 0.4762], ["Hf", "4a", 0, 0, 0], ["O", "4e", 0, 0.25, 0.887], ["O", "8g", 0.25, 0.0629, 0.25]], "relaxed_in": "r²SCAN", "starting_structure": "a calculated one from the Alexandria database"}, "ground_state": {"method": "r²SCAN", "program": "dft", "energy_above_hull_meV_per_atom": 25, "magnetic_order": "none"}, "notes_on_the_results": {"notes": ["Every transition is moved up by 1.06 eV, which makes the least direct gap 5.66 eV, as in HSE06. That is also its band gap.", "The transition across r²SCAN's least direct gap, at Γ, is weak: its Kane energy 2|p|²/m is 0.03 eV, as a mean over polarisations (0.10 along a, 0.00 along b and 0.00 along c). The first transition at that point whose mean Kane energy is 1 eV or more lies 0.61 eV higher.", "Direct absorption that is under 1 per μm, but can still matter in a thick piece, begins at the least direct gap of 5.66 eV.", "Some polarisation reaches 1 per μm at 6.10 eV, and at 6.25 eV all of them do, a spread of 0.15 eV. By axis, it is first reached at 6.14 eV along a, 6.25 eV along b and 6.10 eV along c.", "Up to 13 eV, the mean ε₂, smoothed, has peaks of 6.9 at 8.3 eV and 4.0 at 11.8 eV.", "The onsets share the error of HSE06's gap. In our tests on crystals other than halides to which it gave 4 to 6 eV, HSE06 missed 14 measured band gaps by 0.4 eV on average, nearly always too narrow, and 28 edges of absorption by as much, either way.", "The remaining notes are on the crystal's structure and ground state.", "The crystal lies 25 meV per atom above another structure of this formula, one from the Materials Project in space group Pnma."]}, "run_times": {"this_property": ["HSE06 single point with band energies (10 atoms, 48 k-points, bands at 4 k-points): 13 s on 16 vCPUs (AMD EPYC).", "r²SCAN single point with independent-particle optics, 2 runs (10 atoms, 5×5×5 k-mesh): 11 s (1 k-point for the optics, 39 empty bands) and 2.6 min (49 empty bands) on 4 vCPUs (AMD EPYC).", "Together these used 15 vCPU-minutes."]}}